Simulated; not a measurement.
{"formula": "Ca4PNSe", "space_group": "Cmcm", "property": "band gap", "method": {"name": "HSE06, without phonons or spin–orbit coupling, but for the values that name the coupling", "program": "dft", "known_error": "In our tests on 150 semiconductors to which it gave 1 to 4 eV, HSE06 missed the measured gap by 0.3 eV on average, and was up to about 1 eV too narrow in ionic ones."}, "notes": ["Coordinates of k are in the reciprocal axes of the conventional cell."], "structure": {"cell": {"a": 6.533, "b": 14.912, "c": 6.539}, "sites": [["Ca", "4c", 0, 0.0811, 0.25], ["Ca", "4c", 0, 0.4107, 0.25], ["Ca", "8d", 0.25, 0.25, 0], ["P", "4c", 0, 0.8876, 0.25], ["N", "4c", 0, 0.2516, 0.25], ["Se", "4c", 0, 0.6082, 0.25]], "relaxed_in": "r²SCAN", "starting_structure": "a calculated one from the Alexandria database"}, "values": {"band_gap_eV": 1.69, "gap_type": "indirect", "valence_top_at": "Γ", "conduction_bottom_at": "zone-boundary point k = (0, 1, 0)", "least_direct_gap_eV": 1.97, "least_direct_gap_at": "zone-boundary point k = (0, 1, 0)", "band_gap_with_spin_orbit_eV": 1.68}, "ground_state": {"method": "r²SCAN", "program": "dft", "energy_above_hull_meV_per_atom": 35, "band_gap_eV": 1.15, "magnetic_order": "none"}, "notes_on_the_results": {"notes": ["The gap with spin–orbit coupling is HSE06's, less the 0.01 eV that the coupling takes from the gap in r²SCAN on this structure."]}, "run_times": {"this_property": ["HSE06 single point (14 atoms, 48 k-points): 25 s on 16 vCPUs (AMD EPYC).", "r²SCAN+SOC single point with band energies (14 atoms, 36 k-points, with a search for the band edges over many further k-points): 16 s on 16 vCPUs (AMD EPYC).", "Together these used 11 vCPU-minutes.", "Of these, the runs added for a study of the band edges with spin–orbit coupling (methods run: r²SCAN+SOC) used 4.3 vCPU-minutes.", "A calculation may also rest on runs that weren't added for it."]}}